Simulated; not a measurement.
{"formula": "Lu2Ge2O7", "space_group": "P4_12_12", "property": "spin–orbit splittings at the band edges", "method": {"name": "r²SCAN with spin–orbit coupling", "program": "dft", "known_error": "In our tests on 11 semiconductors with no atom heavier than tellurium, r²SCAN's split-off energies were typically 5% under the measured ones (in Carrier and Wei, arXiv:cond-mat/0403409), while its gaps are usually too narrow, and its spin splittings have had only one test against measurement (Sakano et al., arXiv:1205.3005)."}, "notes": ["The bands, and so the gap, were made self-consistent with spin–orbit coupling, with no atom moved.", "r²SCAN puts lutetium's filled 4f level too high, so it may form the valence top here or mix into it, where a real crystal's doesn't.", "The remaining notes are on the crystal's structure and ground state.", "A real form can lie above another if it is made at high pressure or temperature. DFT can also misrank two forms, as r²SCAN puts rutile above anatase, and hcp Co above bcc.", "The gap in r²SCAN is typically 20 to 30% too narrow, by our tests."], "caution": "Some of these results are doubtful; see the notes after them.", "values": {"r²SCAN_gap_without_the_coupling_eV": 4.41, "r²SCAN_gap_with_the_coupling_eV": 4.29, "valence_top_at": "Γ", "conduction_bottom_at": "Γ", "valence_spin_splitting_meV": 3, "valence_spin_splitting_coefficient_α_eV_Å": "under 0.05", "conduction_spin_splitting_meV": 0, "conduction_spin_splitting_coefficient_α_eV_Å": "under 0.05"}, "structure": {"cell": {"a": 6.725, "c": 12.236}, "sites": [["Lu", "8b", 0.1271, 0.3559, 0.1143], ["Ge", "8b", 0.101, 0.1497, 0.6322], ["O", "4a", 0.8045, 0.8045, 0], ["O", "8b", 0.0362, 0.0783, 0.8709], ["O", "8b", 0.0646, 0.6623, 0.1793], ["O", "8b", 0.1429, 0.3217, 0.2938]], "relaxed_in": "r²SCAN", "starting_structure": "a calculated one from the Materials Project"}, "ground_state": {"method": "r²SCAN", "program": "dft", "energy_above_hull_meV_per_atom": 18, "magnetic_order": "none"}, "notes_on_the_results": {"notes": ["Without the coupling, the valence edge at Γ has three levels within 75 meV. With it, the second pair of levels there lies 69 meV lower than the first, and the third 111 meV lower. The closest fit to one threefold level has a split-off energy of 56 meV. That doesn't count as a value, since without the coupling another level lies only 84 meV beyond them, and may be among those pairs.", "Without the coupling, the conduction edge isn't a threefold level that lies clear of the other bands, so it gets no split-off energy.", "Spins at the valence edge: the band's two branches lie 3.4 meV apart. The edge lies 0.044 Å⁻¹ from Γ, where time reversal makes them meet, and under 1 meV higher than the band there. Near Γ they have no splitting that is linear in k, or one with a coefficient under 0.05 eV Å.", "Spins at the conduction edge: the band's two branches lie within 1 meV of each other. Near Γ they have no splitting that is linear in k, or one with a coefficient under 0.05 eV Å.", "The remaining notes are on the crystal's structure and ground state.", "The crystal lies 18 meV per atom above another structure of this formula, one built by analogy with a form of Ho₂Ge₂O₇, in space group Fd-3m."]}, "run_times": {"this_property": ["r²SCAN+SOC single point with band energies (44 atoms, 16 k-points, with a search for the band edges over many further k-points): 39 min on 16 vCPUs (AMD EPYC)."]}}